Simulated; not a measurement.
{"formula": "Na4BaBr6", "space_group": "Cmcm", "property": "electric field gradients and quadrupole couplings", "method": {"name": "r²SCAN+rVV10", "program": "dft", "known_error": "In our tests on 74 crystals, 83 quadrupole couplings of various elements lay typically 10% from the measured ones, and within 25% four times in five, though small ones can be far off."}, "notes": ["The gradients are for atoms at rest. Vzz is the tensor's principal value of largest size. A coupling is the size of eQVzz/h, for the isotope's tabulated quadrupole moment Q (Stone, IAEA, INDC(NDS)-0833, 2021). A site's number counts its element's sites in the structure's order.", "The remaining notes are on the crystal's structure and ground state.", "The gap of a halide in r²SCAN+rVV10 is typically 25 to 35% too narrow, by our tests."], "caution": "Some of these results are doubtful; see the notes after them.", "structure": {"cell": {"a": 4.317, "b": 13.681, "c": 21.107}, "sites": [["Na", "8f", 0, 0.0936, 0.1233], ["Na", "8f", 0, 0.3606, 0.0383], ["Ba", "4c", 0, 0.8392, 0.25], ["Br", "4a", 0, 0, 0], ["Br", "4c", 0, 0.1675, 0.25], ["Br", "8f", 0, 0.2686, 0.5885], ["Br", "8f", 0, 0.4534, 0.1603]], "relaxed_in": "r²SCAN+rVV10", "starting_structure": "a calculated one from the Alexandria database"}, "values": {"sites": {"Na1": {"Vzz_1e21_V_per_m2": -0.32, "asymmetry": 0.67, "isotope": "23Na", "quadrupole_coupling_size_MHz": 0.796, "highest_NQR_line_MHz": 0.426}, "Na2": {"Vzz_1e21_V_per_m2": -0.27, "asymmetry": 0.62, "isotope": "23Na", "quadrupole_coupling_size_MHz": 0.682, "highest_NQR_line_MHz": 0.362}, "Ba": {"Vzz_1e21_V_per_m2": 4.57, "asymmetry": 0.74, "isotope": "137Ba", "quadrupole_coupling_size_MHz": 26.1, "highest_NQR_line_MHz": 14.2}, "Br1": {"Vzz_1e21_V_per_m2": -2.78, "asymmetry": 0.1, "Vzz_axis": "at 55° to its shortest bond (to Na)", "isotope": "79Br", "quadrupole_coupling_size_MHz": 20.7, "highest_NQR_line_MHz": 10.4}, "Br2": {"Vzz_1e21_V_per_m2": -3.16, "asymmetry": 1.0, "isotope": "79Br", "quadrupole_coupling_size_MHz": 23.6, "highest_NQR_line_MHz": 13.6}, "Br3": {"Vzz_1e21_V_per_m2": -2.63, "asymmetry": 0.32, "Vzz_axis": "at 48° to its shortest bond (to Na)", "isotope": "79Br", "quadrupole_coupling_size_MHz": 19.6, "highest_NQR_line_MHz": 9.98}, "Br4": {"Vzz_1e21_V_per_m2": -6.89, "asymmetry": 0.02, "Vzz_axis": "at 15° to its shortest bond (to Na)", "isotope": "79Br", "quadrupole_coupling_size_MHz": 51.4, "highest_NQR_line_MHz": 25.7}}}, "ground_state": {"method": "r²SCAN+rVV10", "program": "dft", "energy_above_hull_meV_per_atom": 20, "magnetic_order": "none"}, "notes_on_the_results": {"notes": ["By Löwdin's projections, Br1's p orbital along the axis of Vzz holds 1.92 electrons, and the two across it 1.91 each on average; Br2's p orbital along the axis of Vzz holds 1.85 electrons, and the two across it 1.85 each on average; Br4's p orbital along the axis of Vzz holds 1.90 electrons, and the two across it 1.84 each on average. These counts move charge from anions to cations, so they compare only between sites with like neighbours, and to about 0.03 electron. In our tests an imbalance of under 0.2 electron followed the gradient poorly.", "Where the asymmetry is near 1, Vzz's sign and axis say little."]}, "run_times": {"this_property": ["r²SCAN+rVV10 single point with electric field gradients (22 atoms, 96 k-points): 21 s on 16 vCPUs (Intel Xeon).", "r²SCAN+rVV10 single point (22 atoms, 96 k-points): 38 s on 16 vCPUs (Intel Xeon).", "Together these used 16 vCPU-minutes."]}}